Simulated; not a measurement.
{"material": "amorphous SiO₂/largely crystalline HfO₂ with an oxide layer of 75% Nb and 25% Al", "family": "dipole layers between amorphous silica and largely crystalline hafnia", "design": {"dopant": "Nb", "codopant": "Al", "share": 25}, "added_cations_1e14_per_cm2": {"Al": 1.81, "Nb": 5.44}, "method": "Learned potentials made this structure. NEP89 quenched the two films, and PET-MAD relaxed them, and then, with every mass set to 25 u, melted the middle of the stack at 5000 K, held it at 3200 K for 4.5 ps, cooled it to 1400 K in 9 ps and then to 100 K, and relaxed it. r²SCAN at 500 eV (PAW, Γ point, dipole correction) then relaxed it for up to 12 steps, towards 0.12 eV/Å. Atoms tagged 0 stayed where the potentials put them, and those tagged 2 moved as one body. The undoped stacks' and crystalline oxides' values were calculated beforehand in the DFT code, with the same PAW files. A threshold shift is the vacuum step of a blank, which is the same stack with a layer of HfO₂, less this stack's.", "check_against_measurements": "This method missed its check: for six elements, differences between mean shifts were 0.32 V off, where 0.25 was allowed and predicting no change gives 0.44. That supports a large change's direction, and not its size. The other quantities are unchecked. Measured with Al alone, in other stacks: +40 mV for each 10¹⁴/cm² (Suarez-Segovia et al., IEEE Electron Device Letters), and +0.12 V for 0.56 nm of its oxide (Zheng et al., IEEE Transactions on Electron Devices, 2022). No measured shift was compared for Nb.", "limits": "There is no silicon channel, gate metal or fixed charge, and the layer was put at the interface by hand. The potentials have no explicit long-range electrostatics. PET-MAD's energies favour large dipoles more than r²SCAN's do, so it probably exaggerates differences between layers. The slab's free faces can set its gap. The melt's height is fixed by an assumed volume for each oxide, which the added thickness mostly repeats.", "note": "This is one small glass. Its step scatters from glass to glass by 0.6 to 1.2 V, depending on the layer, so only the mean of many is a prediction. A state's shares are as the DFT code divides it among the atoms, and another division would give other shares.", "zero_of_the_shifts": "The blank only adds HfO₂ to HfO₂, which should shift nothing, yet its vacuum step lies 0.26 ± 0.05 V from that of the stack with no layer, for an unknown cause. So the zero of these shifts is unsure by about that much, and those from the blank were mostly more negative than the measured ones. This layer's mean shift is negative from the blank and positive from the stack with no layer, so the calculation doesn't show which way it moves a threshold.", "threshold_shift_of_all_cells_V": {"mean": -0.023, "standard_error": 0.067, "cells": 127, "mean_from_the_stack_with_no_layer": 0.238}, "r2SCAN": {"vacuum_step_hafnia_less_silica_eV": -1.475, "slab_gap_eV": 3.666, "highest_filled_state_shares": {"O": 0.96, "Si": 0.02, "Hf": 0.01, "Nb": 0.01, "Al": 0.0}, "lowest_empty_state_shares": {"O": 0.3, "Si": 0.0, "Hf": 0.01, "Nb": 0.67, "Al": 0.01}, "threshold_shift_V": 0.421, "largest_force_left_eV_per_angstrom": 0.858, "dopants": {"Al": {"effective_coordination_number": 3.96, "oxygen_bond_angstrom": 1.78, "share_of_its_oxygens_on_Si": 0.0, "share_of_its_oxygens_on_Hf": 0.43}, "Nb": {"effective_coordination_number": 4.38, "oxygen_bond_angstrom": 1.892, "share_of_its_oxygens_on_Si": 0.17, "share_of_its_oxygens_on_Hf": 0.46}}, "Si_O_Si_bridges": 46, "oxygens_on_one_Si": 4, "O_O_bonds": 0}, "structure_from_the_learned_potentials": {"cell_angstrom": [10.5, 10.5, 30.0], "elements": "O Si O O O Si Si Si Si O O Si O O Si O O Si O O O Si O O O O O Si Si Si O O O O O Si O Si O Si O O O Si Si O O O Si Si O O Si O Si O O O O O O Si O O Si O O O O O O Si Hf O O Hf O Hf O Hf O O Hf O Hf O O O O O Hf Hf Hf O O Hf O O O Hf O Hf O Hf O O O O Hf Hf Hf Hf O Hf O O O Hf O O O O O Hf O Hf O O O O Hf O O O O Hf O O O O O Hf O O O O O O Nb Al O Nb O Nb O O Nb O Nb O O Nb O O O O Al O O O", "tags": "00010110100001111010110111100011010001011100000110011110100001100101011122221121112222111111222122112222111122111222211221212211111221112122221111111111111111111111111111", "positions_angstrom": [[9.705, 2.914, 5.516], [5.353, 4.503, 6.927], [2.316, 9.972, 6.041], [6.193, 3.682, 10.78], [0.91, 6.389, 7.857], [9.412, 6.103, 12.039], [5.782, 0.036, 11.688], [0.956, 6.766, 6.258], [1.733, 7.238, 11.87], [6.154, 0.969, 8.123], [7.594, 1.298, 5.954], [10.492, 2.656, 8.667], [0.578, 3.699, 7.571], [8.148, 8.585, 10.454], [4.934, 2.704, 11.077], [1.621, 7.333, 10.251], [2.188, 10.166, 10.494], [9.18, 1.547, 6.293], [5.585, 10.078, 10.142], [6.654, 5.392, 6.548], [1.238, 3.619, 11.951], [2.897, 10.014, 11.99], [1.204, 1.643, 9.044], [9.561, 9.746, 12.772], [8.362, 6.966, 12.909], [1.872, 6.843, 15.808], [9.35, 4.517, 12.335], [7.882, 5.614, 7.553], [3.874, 9.891, 6.578], [2.011, 6.292, 9.042], [0.302, 6.812, 12.498], [6.512, 6.312, 10.227], [5.508, 2.968, 6.41], [2.672, 5.934, 12.205], [10.183, 0.298, 5.943], [0.75, 9.684, 6.506], [4.953, 0.424, 5.875], [7.905, 7.124, 9.842], [9.308, 1.839, 7.891], [2.474, 4.513, 11.404], [9.765, 1.893, 12.331], [3.79, 3.655, 11.65], [0.666, 5.363, 5.434], [6.073, 1.426, 6.557], [3.725, 6.947, 6.74], [9.153, 5.271, 6.709], [5.13, 4.514, 8.548], [2.206, 4.871, 9.822], [10.169, 3.291, 11.651], [10.303, 4.247, 6.25], [4.221, 5.457, 6.282], [9.93, 3.274, 10.052], [0.934, 0.074, 9.517], [9.969, 10.429, 10.315], [6.331, 4.784, 9.634], [3.804, 10.355, 8.142], [8.701, 1.08, 14.605], [2.442, 7.147, 5.804], [4.506, 8.368, 6.503], [0.769, 9.697, 8.14], [0.193, 8.203, 6.041], [8.784, 9.825, 11.279], [7.397, 10.482, 11.859], [7.91, 7.113, 8.204], [4.909, 0.551, 9.091], [2.208, 8.625, 12.539], [7.689, 4.542, 8.774], [4.344, 1.9, 9.793], [3.37, 6.848, 8.336], [5.475, 1.584, 12.09], [9.161, 6.284, 10.453], [9.828, 0.767, 13.52], [0.868, 6.447, 24.127], [0.86, 2.445, 22.559], [0.868, 4.97, 22.743], [4.366, 1.193, 24.14], [9.582, 1.051, 20.566], [2.632, 9.843, 19.003], [2.618, 5.296, 24.559], [0.989, 1.93, 20.513], [4.319, 8.556, 18.988], [9.746, 8.828, 20.863], [6.115, 3.856, 23.033], [6.118, 0.044, 24.566], [0.864, 1.19, 24.139], [7.864, 10.223, 22.745], [9.45, 0.439, 17.142], [2.603, 3.481, 20.93], [6.134, 6.221, 20.655], [2.904, 4.672, 17.094], [6.053, 4.834, 19.17], [4.37, 2.227, 20.466], [7.866, 6.446, 24.13], [4.363, 7.694, 22.552], [0.866, 10.225, 22.738], [0.222, 2.058, 17.371], [2.615, 2.486, 24.514], [7.861, 2.446, 22.554], [2.787, 0.906, 20.406], [9.48, 10.011, 19.176], [6.118, 7.736, 24.507], [7.865, 1.194, 24.138], [4.367, 10.221, 22.75], [2.616, 3.854, 23.038], [9.699, 3.564, 20.755], [2.814, 3.813, 14.326], [0.774, 0.749, 14.178], [4.456, 3.399, 18.913], [6.116, 9.108, 23.035], [9.615, 9.11, 23.024], [6.084, 9.814, 19.053], [2.59, 4.676, 19.198], [4.749, 6.098, 15.27], [4.367, 6.441, 24.134], [2.61, 7.739, 24.504], [9.608, 2.49, 24.515], [7.862, 7.696, 22.545], [0.788, 7.287, 20.379], [2.263, 9.562, 16.902], [9.617, 5.301, 24.557], [4.365, 4.97, 22.744], [2.712, 0.975, 12.658], [9.616, 7.741, 24.494], [4.285, 7.28, 20.494], [4.363, 2.442, 22.554], [2.615, 9.107, 23.03], [10.147, 8.386, 15.622], [6.617, 1.598, 16.381], [1.409, 2.374, 15.948], [6.119, 8.771, 20.869], [7.87, 7.318, 20.484], [9.617, 0.046, 24.555], [6.116, 5.294, 24.558], [4.583, 8.728, 15.772], [8.003, 5.835, 18.927], [7.696, 2.045, 20.411], [2.611, 0.044, 24.558], [0.707, 5.608, 18.944], [7.866, 4.973, 22.742], [0.868, 7.695, 22.541], [6.113, 2.487, 24.508], [9.614, 3.858, 23.038], [6.061, 3.531, 20.951], [0.839, 0.534, 18.852], [5.886, 0.937, 20.427], [0.738, 8.369, 18.531], [7.74, 0.588, 18.946], [9.594, 6.242, 20.756], [3.029, 5.399, 15.482], [3.868, 10.176, 16.41], [7.651, 3.424, 19.032], [2.388, 1.899, 14.361], [3.677, 0.989, 15.245], [8.701, 8.051, 14.479], [4.505, 9.696, 12.281], [2.469, 8.757, 20.78], [5.925, 7.474, 16.181], [4.228, 5.81, 19.122], [7.722, 0.317, 16.144], [9.703, 3.738, 17.552], [4.299, 0.276, 18.061], [9.463, 4.683, 19.185], [5.975, 6.491, 17.651], [2.469, 6.205, 20.696], [7.46, 9.361, 14.619], [7.947, 8.615, 19.016], [1.11, 8.228, 16.674], [7.688, 6.905, 15.524], [6.68, 9.34, 17.032], [1.281, 2.989, 18.859]]}, "structure_after_r2SCAN": {"cell_angstrom": [10.5, 10.5, 30.0], "elements": "O Si O O O Si Si Si Si O O Si O O Si O O Si O O O Si O O O O O Si Si Si O O O O O Si O Si O Si O O O Si Si O O O Si Si O O Si O Si O O O O O O Si O O Si O O O O O O Si Hf O O Hf O Hf O Hf O O Hf O Hf O O O O O Hf Hf Hf O O Hf O O O Hf O Hf O Hf O O O O Hf Hf Hf Hf O Hf O O O Hf O O O O O Hf O Hf O O O O Hf O O O O Hf O O O O O Hf O O O O O O Nb Al O Nb O Nb O O Nb O Nb O O Nb O O O O Al O O O", "tags": "00010110100001111010110111100011010001011100000110011110100001100101011122221121112222111111222122112222111122111222211221212211111221112122221111111111111111111111111111", "positions_angstrom": [[9.705, 2.914, 5.516], [5.353, 4.503, 6.927], [2.316, 9.972, 6.041], [6.185, 3.646, 10.777], [0.91, 6.389, 7.857], [9.352, 6.001, 12.074], [5.714, 0.024, 11.689], [0.956, 6.766, 6.258], [1.65, 7.172, 11.872], [6.154, 0.969, 8.123], [7.594, 1.298, 5.954], [10.492, 2.656, 8.667], [0.578, 3.699, 7.571], [8.056, 8.572, 10.422], [4.907, 2.694, 11.09], [1.582, 7.306, 10.251], [2.118, 10.172, 10.549], [9.18, 1.547, 6.293], [5.509, 10.049, 10.149], [6.654, 5.392, 6.548], [1.223, 3.49, 11.862], [2.825, 9.946, 12.042], [1.204, 1.643, 9.044], [9.432, 9.646, 12.648], [8.226, 6.657, 13.028], [1.303, 6.326, 16.064], [9.364, 4.416, 12.348], [7.882, 5.614, 7.553], [3.874, 9.891, 6.578], [2.011, 6.292, 9.042], [0.202, 6.786, 12.48], [6.461, 6.29, 10.213], [5.508, 2.968, 6.41], [2.551, 5.849, 12.203], [10.183, 0.298, 5.943], [0.75, 9.684, 6.506], [4.953, 0.424, 5.875], [7.852, 7.102, 9.841], [9.308, 1.839, 7.891], [2.421, 4.449, 11.369], [9.737, 1.824, 12.501], [3.774, 3.66, 11.653], [0.666, 5.363, 5.434], [6.073, 1.426, 6.557], [3.725, 6.947, 6.74], [9.153, 5.271, 6.709], [5.13, 4.514, 8.548], [2.192, 4.848, 9.788], [10.145, 3.159, 11.685], [10.303, 4.247, 6.25], [4.221, 5.457, 6.282], [9.867, 3.153, 10.082], [0.901, 0.078, 9.521], [9.901, 10.449, 10.249], [6.322, 4.755, 9.637], [3.804, 10.355, 8.142], [8.495, 0.729, 14.674], [2.442, 7.147, 5.804], [4.506, 8.368, 6.503], [0.769, 9.697, 8.14], [0.193, 8.203, 6.041], [8.708, 9.826, 11.198], [7.339, 10.545, 11.769], [7.91, 7.113, 8.204], [4.909, 0.551, 9.091], [2.174, 8.532, 12.547], [7.689, 4.542, 8.774], [4.341, 1.897, 9.791], [3.37, 6.848, 8.336], [5.382, 1.559, 12.116], [9.066, 6.249, 10.506], [9.62, 0.534, 13.544], [0.161, 5.576, 24.311], [0.152, 1.574, 22.743], [0.16, 4.099, 22.927], [3.658, 0.322, 24.324], [8.885, 0.261, 20.826], [1.893, 9.131, 19.269], [1.91, 4.426, 24.743], [0.255, 1.233, 20.68], [3.515, 7.934, 19.3], [9.03, 8.019, 21.02], [5.408, 2.986, 23.217], [5.41, -0.826, 24.75], [0.157, 0.319, 24.323], [7.156, 9.353, 22.929], [8.786, -0.09, 17.326], [1.913, 2.695, 21.123], [5.467, 5.383, 20.91], [2.178, 4.003, 17.317], [5.391, 3.947, 19.529], [3.656, 1.339, 20.644], [7.159, 5.575, 24.314], [3.655, 6.823, 22.736], [0.158, 9.354, 22.922], [-0.342, 1.443, 17.489], [1.907, 1.616, 24.698], [7.154, 1.576, 22.738], [2.027, 0.126, 20.674], [8.804, 9.317, 19.358], [5.411, 6.865, 24.691], [7.158, 0.324, 24.322], [3.66, 9.35, 22.934], [1.908, 2.984, 23.222], [9.095, 2.789, 20.919], [2.336, 3.453, 14.528], [0.551, 0.308, 14.225], [3.754, 2.626, 19.157], [5.408, 8.237, 23.219], [8.908, 8.24, 23.208], [5.447, 9.015, 19.108], [1.971, 3.935, 19.396], [4.195, 5.569, 15.826], [3.659, 5.57, 24.318], [1.902, 6.868, 24.688], [8.901, 1.62, 24.7], [7.154, 6.825, 22.729], [0.124, 6.514, 20.562], [1.597, 9.066, 17.103], [8.91, 4.43, 24.741], [3.658, 4.099, 22.928], [2.582, 0.822, 12.851], [8.909, 6.871, 24.678], [3.675, 6.508, 20.643], [3.655, 1.572, 22.738], [1.907, 8.236, 23.214], [9.554, 7.868, 15.872], [6.244, 1.283, 16.294], [0.827, 1.911, 16.075], [5.477, 7.927, 20.978], [7.176, 6.58, 20.592], [8.91, -0.824, 24.739], [5.409, 4.424, 24.742], [3.929, 8.328, 15.906], [7.207, 5.06, 19.051], [6.993, 1.194, 20.638], [1.904, -0.826, 24.742], [0.041, 4.86, 19.173], [7.158, 4.103, 22.926], [0.161, 6.825, 22.725], [5.406, 1.616, 24.692], [8.907, 2.988, 23.222], [5.352, 2.662, 21.146], [0.12, -0.128, 19.04], [5.19, 0.084, 20.631], [0.172, 7.683, 18.72], [7.062, -0.177, 19.181], [8.867, 5.456, 20.872], [2.463, 4.886, 15.809], [3.199, 9.719, 16.67], [7.037, 2.634, 19.301], [2.019, 1.515, 14.602], [3.219, 0.602, 15.597], [8.144, 7.531, 14.709], [4.452, 9.667, 12.293], [1.671, 7.986, 21.014], [5.266, 7.144, 16.404], [3.687, 5.094, 19.173], [7.265, -0.063, 16.076], [9.066, 3.066, 17.737], [3.653, -0.357, 18.345], [8.754, 3.952, 19.384], [5.322, 6.777, 18.099], [1.874, 5.449, 20.826], [7.114, 9.007, 14.538], [7.371, 7.877, 19.098], [0.509, 7.686, 16.884], [6.962, 6.482, 15.638], [6.165, 9.022, 16.997], [0.695, 2.272, 19.012]]}, "run_times": ["melt and quench of 2 cells with the learned potential PET-MAD, 64 runs (170 atoms): 2,141 to 6,332 s each on 4 vCPUs (AMD EPYC, Intel Xeon).", "r²SCAN relaxation, 128 runs (170 atoms): 119 to 1,205 s each on 16 vCPUs (AMD EPYC, Intel Xeon).", "HSE06 single point, 4 runs (170 atoms): 407 to 812 s each on 16 vCPUs (AMD EPYC)."]}